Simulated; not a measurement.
{"series": "Capture at the (0/-1) level of defects on a site of Ga in zinc-blende GaSb", "what_changes": "the atom that is put in", "about": "These values are gathered from the members' own records, and the series may have further members that aren't given here. A pair of members is compared in the methods that have both. The methods disagree on it if two put it in opposite orders, each by more than any stated margin, and it's otherwise too close to tell if one is within that margin. Signs are counted likewise. A percentage is null where the mean size is within the margin. Agreement between methods doesn't show that they're right.", "quantities": [{"quantity": "the level above the valence band, in eV", "methods_and_checks": ["DFT, in supercells of 120 to 224 sites, with the screened hybrid HSE06, r²SCAN with 1/ε∞ of exact exchange (DD-r²SCAN), the middle-range hybrid HISS and plain r²SCAN. Each has its own band edges and its own curves, along the line between the two charges' minima. A small v is a vacancy. HSE06's levels passed their lab check, missing 55 measured ones, mostly in Si, Ge and GaN, by 0.13 eV on average (10% of the gap), while HISS's and r²SCAN's failed it. HSE06's differences within a host missed by 0.14 eV, nearly their own mean size, its only three in oxides were about 0.4 eV too shallow, and no gate oxide or silicon nitride was checked."], "members": [{"member": "Ti_Ga", "HISS": 0.44, "r²SCAN": 0.39}, {"member": "V_Ga", "note": "It's outside the gap in r²SCAN.", "HSE06": 0.51, "DD-r²SCAN": 0.57, "HISS": 0.39, "r²SCAN": 0.51}, {"member": "Cr_Ga", "note": "Its own record has further notes.", "HSE06": 0.24, "DD-r²SCAN": 0.34, "HISS": 0.16, "r²SCAN": 0.29}]}, {"quantity": "the mean of the two charges' relaxation energies, in eV", "methods_and_checks": ["DFT, in supercells of 120 to 224 sites, with the screened hybrid HSE06, r²SCAN with 1/ε∞ of exact exchange (DD-r²SCAN), the middle-range hybrid HISS and plain r²SCAN. Each has its own band edges and its own curves, along the line between the two charges' minima. A small v is a vacancy. These missed their lab check: 20 in HSE06, mostly in GaN, were too large by 0.17 eV on average (53% of their mean), as an offset and not a factor, though changes within a host were good to 28%."], "members": [{"member": "Ti_Ga", "HSE06": 0.06, "DD-r²SCAN": 0.05, "HISS": 0.07, "r²SCAN": 0.04}, {"member": "V_Ga", "r²SCAN": 0.11}, {"member": "Cr_Ga", "note": "Its own record has further notes. HISS's rests on an extended curve.", "HSE06": 0.09, "DD-r²SCAN": 0.07, "HISS": 0.09, "r²SCAN": 0.07}]}, {"quantity": "the classical barrier to capturing an electron, in eV, where the level is in the gap and the curves give one under 2.5", "methods_and_checks": ["DFT, in supercells of 120 to 224 sites, with the screened hybrid HSE06, r²SCAN with 1/ε∞ of exact exchange (DD-r²SCAN), the middle-range hybrid HISS and plain r²SCAN. Each has its own band edges and its own curves, along the line between the two charges' minima. A small v is a vacancy. These missed their lab check: half of 16 in HSE06 were 0.12 to 2.3 eV where the measured activation energy is under 0.09, so a high one doesn't show that the real capture is slow."], "members": [{"member": "Ti_Ga", "r²SCAN": 0.0}, {"member": "V_Ga", "note": "HSE06's and HISS's rest on an extended curve.", "HSE06": 0.03, "DD-r²SCAN": 0.0}, {"member": "Cr_Ga", "note": "Its own record has further notes. HSE06's, DD-r²SCAN's, HISS's and r²SCAN's rest on an extended curve.", "r²SCAN": 0.02}]}, {"quantity": "the classical barrier to capturing a hole, in eV, where the level is in the gap and the curves give one under 2.5", "methods_and_checks": ["DFT, in supercells of 120 to 224 sites, with the screened hybrid HSE06, r²SCAN with 1/ε∞ of exact exchange (DD-r²SCAN), the middle-range hybrid HISS and plain r²SCAN. Each has its own band edges and its own curves, along the line between the two charges' minima. A small v is a vacancy. These missed their lab check: half of 16 in HSE06 were 0.12 to 2.3 eV where the measured activation energy is under 0.09, so a high one doesn't show that the real capture is slow."], "members": [{"member": "Ti_Ga", "note": "HSE06's, DD-r²SCAN's, HISS's and r²SCAN's rest on an extended curve."}, {"member": "V_Ga"}, {"member": "Cr_Ga", "note": "Its own record has further notes. HSE06's, DD-r²SCAN's, HISS's and r²SCAN's rest on an extended curve.", "HSE06": 0.08, "HISS": 0.02}]}]}